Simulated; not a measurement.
{"formula": "LaMnSe3", "space_group": "Pnma", "property": "plasma frequency and Fermi velocity", "method": {"name": "r²SCAN", "program": "The DFT code and BoltzTraP2 26.3.1", "known_error": "In our tests on 28 metals, its plasma frequencies missed the measured ones by 13% in the median and were mostly too high, most of all in the magnets Fe and FeSn, at 1.7 and 2.6 times the measured."}, "notes": ["BoltzTraP2 interpolated the bands from 572 irreducible k-points. The sums over the Fermi surface are at 300 K, without spin–orbit coupling. The plasma frequency is Drude's, unscreened. All electrons are taken to have one mean free path λ, which isn't calculated. Correlations that make electrons heavier are left out.", "These are the figures of the magnetic order that is given, and can change much with that order.", "The remaining notes are on the crystal's structure and ground state.", "Without a U, r²SCAN can turn an insulating sulfide or selenide with moments into a metal, as r²SCAN did GaV₄S₈ in our tests, though most such metals had no gap in HSE06 either.", "r²SCAN can give a metal moments that are too large, or that the real one lacks, and can choose the wrong order."], "values": {"plasma_frequency_eV": 1.31, "rms_fermi_velocity_1e5_m_per_s": 2.18, "resistivity_times_mean_free_path_1e-16_ohm_m2": 70.7, "lowest_plasma_frequency_eV": 1.01, "highest_plasma_frequency_eV": 1.51, "resistivity_times_mean_free_path_along_best_axis_1e-16_ohm_m2": 55.3, "resistivity_times_mean_free_path_along_worst_axis_1e-16_ohm_m2": 104, "spin_polarisation_of_current_percent": 100}, "structure": {"cell": {"a": 8.207, "b": 4.077, "c": 13.888}, "sites": [["La", "4c", 0.095, 0.25, 0.1712], ["Mn", "4c", 0.3411, 0.25, 0.946], ["Se", "4c", 0.1917, 0.25, 0.7863], ["Se", "4c", 0.3461, 0.25, 0.5055], ["Se", "4c", 0.4808, 0.25, 0.1105]], "relaxed_in": "r²SCAN", "starting_structure": "a calculated one from the Open Quantum Materials Database"}, "ground_state": {"method": "r²SCAN", "program": "dft", "energy_above_hull_meV_per_atom": 42, "magnetic_order": "ferromagnetic"}, "notes_on_the_results": {"notes": ["The plasma frequency is 1.51 eV along b, 1.38 along a and 1.01 along c, with a root mean square of 1.31.", "The resistivity times λ is 55.3 × 10⁻¹⁶ Ω m² along b, 67.9 along a and 104 along c, with a harmonic mean of 70.7.", "The mean plasma frequency is 1.31 eV for the majority spin and 0.05 eV for the minority spin, which add in squares. In these sums the two spins have 0.32 and 0.00 states per eV and atom. With one relaxation time, the current's spin polarisation is 100%, in favour of the majority spin."]}, "run_times": {"this_property": ["r²SCAN single point with band energies, 8 runs (20 atoms, 210 k-points, spin-polarised): from 47 s (bands at 42 k-points) to 2.6 min (bands at 320 k-points) on 16 vCPUs (AMD EPYC), summing to 15 min.", "BoltzTraP2, band interpolation and Boltzmann transport, 4 runs (20 atoms, 12 bands): from 4 s (42 irreducible k-points) to 6 s (572 irreducible k-points) on 4 vCPUs (AMD EPYC), summing to 18 s.", "Together these used 4.0 vCPU-hours."]}}